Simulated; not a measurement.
{"formula": "RbLiAg2Te2", "space_group": "C2/m", "property": "refractive index and optical absorption", "method": {"name": "r²SCAN+rVV10 by independent particles, moved to HSE06's gap, without excitons, local fields, phonons or spin–orbit coupling", "program": "dft", "known_error": "In our tests on 54 crystals with direct gaps over 1.2 eV, it missed the refractive index measured below the gap by 3% on average, while Abbe numbers were about a quarter too high, and absorption near the edge was often only half the measured."}, "notes": ["If p, d or f levels of Te form a band edge, spin–orbit coupling mixes them, which can brighten a weak or forbidden transition, though not one that parity forbids, and can shrink the spread between polarisations.", "The onsets share the error of HSE06's gap. In our tests on 80 compounds of Cu or Ag, HSE06 missed the measured gap by 0.35 eV on average, and was usually too narrow.", "The remaining notes are on the crystal's structure and ground state.", "r²SCAN+rVV10 puts Cu's and Ag's filled d levels too high, so such a compound's gap is typically 0.6 to 1.1 eV too narrow, and can close."], "caution": "Some of these results are doubtful; see the notes after them.", "structure": {"cell": {"a": 17.419, "b": 4.536, "c": 9.253, "beta": 113.21}, "sites": [["Rb", "4i", 0.1373, 0, 0.0382], ["Li", "4i", 0.3161, 0, 0.5396], ["Ag", "4i", 0.052, 0, 0.4072], ["Ag", "4i", 0.4153, 0, 0.3724], ["Te", "4i", 0.2014, 0, 0.6829], ["Te", "4i", 0.4765, 0, 0.7801]], "relaxed_in": "r²SCAN+rVV10", "starting_structure": "a calculated one, made by putting other elements into a structure from the Materials Project or the Crystallography Open Database and relaxing it with the learned potential PET-OMat"}, "values": {"refractive_index_at_long_wavelengths": 2.65, "electronic_permittivity": 7.04, "refractive_index_at_589_nm": 3.03, "refractive_index_at_589_nm_by_polarisation": {"at 34° from a": 2.84, "along b": 2.9, "at 11° from c": 3.4}, "birefringence_at_long_wavelengths": 0.256, "birefringence_at_589_nm": 0.554, "abbe_number": null, "onset_of_direct_absorption_at_1_per_μm_eV": 1.54, "onset_above_band_gap_eV": 0.37, "onset_of_direct_absorption_at_10_per_μm_eV": 2.08, "direct_absorption_at_589_nm_per_μm": 11, "efficiency_of_an_ideal_solar_cell_0.5_μm_thick_by_direct_absorption_percent": 23.7}, "ground_state": {"method": "r²SCAN+rVV10", "program": "dft", "energy_above_hull_meV_per_atom": 11, "magnetic_order": "none"}, "notes_on_the_results": {"notes": ["Every transition is moved up by 0.39 eV, which makes the least direct gap 1.31 eV, as in HSE06. The band gap in HSE06 is 1.18 eV, and without phonons nothing is absorbed between the two.", "The transition across r²SCAN+rVV10's least direct gap, at Γ, is forbidden or nearly so: its Kane energy 2|p|²/m is under 0.01 eV. The first transition at that point whose mean Kane energy is 1 eV or more lies 0.27 eV higher.", "Some polarisation reaches 1 per μm at 1.44 eV, and at 2.40 eV all of them do, a spread of 0.96 eV. The first polarisation lies perpendicular to the ab plane and the last along b, 90° apart.", "Up to 8 eV, the mean ε₂, smoothed by 0.1 eV, has peaks of 3.2 at 2.2 eV and 9.2 at 5.0 eV.", "Light of 589 nm lies above the direct gap, so the index there is the real part of a complex one, which we haven't tested and which can change fast with the wavelength. The mean index doesn't rise from 656 nm to 486, where it is 3.05 and 2.82, so it has no Abbe number.", "Sunlight (AM1.5G) offers 41.2 mA/cm² above the band gap of 1.18 eV, of which a film 500 nm thick on a mirror, with no reflection at its front, absorbs 29.5 by direct transitions. With only the radiative loss of a perfect absorber with that gap, a film's efficiency would be 23.7%.", "Spin–orbit coupling, which is left out, narrows the least direct gap by 0.13 eV, and may move the onsets by as much."]}, "run_times": {"this_property": ["HSE06 single point with band energies (12 atoms, 48 k-points, bands at 3 k-points): 43 s on 16 vCPUs (Intel Xeon).", "HSE06 single point (12 atoms, 48 k-points): 36 s on 16 vCPUs (Intel Xeon).", "r²SCAN+rVV10 single point with independent-particle optics (12 atoms, 108 k-points, 142 bands, k·p interpolation between the k-points): 47 s on 16 vCPUs (Intel Xeon).", "r²SCAN+rVV10 single point with independent-particle optics (12 atoms, 108 k-points, 1 k-point for the optics, 19 empty bands): 32 s on 16 vCPUs (Intel Xeon).", "Together these used 42 vCPU-minutes."]}}